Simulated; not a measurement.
{"material": "amorphous Ta₅₀Ti₃₀Nb₂₀ oxide", "nominal_atomic_percent": {"Nb": 5.97, "O": 70.15, "Ta": 14.93, "Ti": 8.96}, "how_its_cells_were_made": "The learned potential PET-MAD-S 1.6 cooled 6 melts of about 100 atoms (starting temperature 3700 to 4300 K) at 82 to 95 K/ps, with its pressure corrected to DFT's, to 45% of their starting temperature, and then to 300 K in a few ps. VASP, in r²SCAN+rVV10 without spin, then relaxed each glass's atoms and volume at 0 K. Springs kept the hot anions from pairing. So fast a quench leaves more disorder than a real glass has, and the composition may really crystallise or unmix.", "cells": 6, "density": {"method": "The volume that VASP's r²SCAN+rVV10 gave after the learned potential's quench.", "known_error": "It was 4% from the measured density (root mean square) in 45 oxide glasses and dense films.", "g_per_cm3": 5.82}, "thermal_conductivity": {"method": "Calculated by the harmonic theory of Allen and Feldman, in r²SCAN+rVV10 without spin, by our plane-wave PAW DFT code. That relaxed each cell's atoms again at its volume, to 0.003 eV/Å, and found its force constants by perturbation theory, at 500 eV and Γ. They were interpolated to 4×4×4 wavevectors, with the long-ranged forces of the Born charges. A mode's diffusivity sums its couplings to the others by the heat flux, and we gave that sum's delta function a Gaussian's standard deviation of 1.1 to 1.2 meV, which is four spacings of the lower half of the modes. The modes have Bose–Einstein statistics, and the structure is frozen at every temperature. Anharmonicity, the long free paths of sound waves, any electrons' heat and a film's interfaces are left out.", "known_error": "It usually reads low, and it failed its check on films. For about 55 bulk oxide glasses at room temperature, it gave a median 0.8 of the measured value, and 0.65 to 1.1 for eight in ten. About a quarter of those were measured as diffusivities, which we multiplied by our own heat capacities. For 19 oxide and nitride films the median was 0.8 too, but that range was 0.5 to 1.6, and it predicted the changes between one laboratory's films no better than assuming none. In–Zn and In–Ga–Zn oxides read 0.45 to 0.75, and no oxide of Hf or Zr could be checked. Other temperatures are nearly unchecked, and the cold values can be much lower still, as Si₃N₄'s was at 100 K.", "numerical_tests": "In tests on three to fourteen oxide cells each, other k-points, a higher cutoff or HSE06 moved the value at 300 K by under 2%. Twice the atoms moved Al₂O₃'s by 2%, and SiO₂'s by −1 ± 8%. VASP's force constants, with our own sum, agreed within 3% in two cells.", "cautions": ["Some of these results are doubtful; see the notes after them."], "at_300_k_w_per_m_k": 0.744, "its_standard_error_over_the_cells": 0.02, "by_cell_at_300_k_w_per_m_k": {"1": 0.787, "2": 0.738, "3": 0.659, "4": 0.696, "5": 0.814, "6": 0.773}, "thermal_diffusivity_at_300_k_mm2_per_s": 0.335, "by_temperature_w_per_m_k": {"100 K": 0.379, "150 K": 0.519, "200 K": 0.618, "250 K": 0.691, "300 K": 0.744, "400 K": 0.815, "500 K": 0.856, "600 K": 0.882}, "notes_on_the_results": {"cautions": ["In cells 1 and 5, some interpolated modes away from Γ are imaginary, and are left out."]}}, "minimum_thermal_conductivity": {"method": "Cahill and Pohl's formula, for comparison, with the speeds of sound from Voigt's averages of VASP's r²SCAN+rVV10 elastic constants. For those a learned potential proposed how the ions follow a strain.", "known_error": "For about 75 oxides and nitrides, the value at 300 K was a median 1.0 times the measured one, and 0.7 to 1.6 for eight in ten. Such cells' Young's moduli average about a fifth under the measured ones, so the speeds are probably a tenth low.", "longitudinal_and_transverse_speeds_km_per_s": [4.31, 2.38], "at_300_k_w_per_m_k": 0.81, "at_high_temperature_w_per_m_k": 0.88}, "thermodynamics": {"method": "Our harmonic sums over the same r²SCAN+rVV10 modes of our DFT code, at constant volume.", "known_error": "They weren't checked against measurements. They leave out anharmonicity, expansion, the glass transition and the configurational entropy.", "heat_capacity_j_per_g_k": {"100 K": 0.159, "150 K": 0.238, "200 K": 0.3, "250 K": 0.347, "300 K": 0.382, "400 K": 0.428, "500 K": 0.456, "600 K": 0.473}, "vibrational_entropy_at_300_k_j_per_k_and_mole_of_atoms": 19.6, "zero_point_energy_mev_per_atom": 72.4}, "vibrations": {"method": "Our sums over the same harmonic r²SCAN+rVV10 modes and Allen–Feldman diffusivities of our DFT code, with the cells pooled. A participation ratio is 1 where all atoms share a mode's energy equally.", "known_error": "They weren't checked against measurements. In four cells of various glasses, VASP's wavenumbers agreed within about 5 cm⁻¹ (root mean square). So small a cell describes the lowest band poorly, and overstates a localised mode's participation ratio.", "columns": ["per cent of the modes", "their mean diffusivity in mm²/s", "per cent of the conductivity at 300 K", "their mean participation ratio at Γ", "per cent of the infrared intensity at Γ, by the Born charges of every cell"], "by_wavenumber_per_cm": {"0 to 100": [9.8, 0.552, 21.7, 0.26, 0.9], "100 to 200": [16.8, 0.376, 24.6, 0.39, 4.9], "200 to 300": [17.1, 0.337, 20.8, 0.42, 12.6], "300 to 400": [14.2, 0.284, 13.1, 0.39, 13.1], "400 to 500": [12.5, 0.208, 7.3, 0.29, 12.1], "500 to 600": [8.6, 0.214, 4.3, 0.21, 19.9], "600 to 700": [8.6, 0.241, 4.0, 0.22, 23.0], "700 to 800": [3.8, 0.249, 1.4, 0.2, 7.3], "800 to 900": [4.1, 0.368, 1.8, 0.23, 4.2], "900 to 1000": [4.1, 0.231, 0.9, 0.15, 1.7], "1000 to 1100": [0.4, 0.05, 0.0, 0.08, 0.2]}}, "dielectric_response": {"method": "Perturbation theory in r²SCAN+rVV10 by our DFT code, on a shifted 2×2×2 mesh, with the ions' part from the harmonic modes at Γ. One soft mode can dominate that part in a cell, so these are medians over every cell.", "known_error": "These weren't themselves checked against measurements. In 356 oxide cells both constants were a median 2% above those of a method in VASP, whose static constant erred by about 25% against measured oxides. That one was 1.6 to 1.8 times too high for five of nine films with much La or Zr, and only 0.4 to 0.6 of the four highest measured constants, those of Nb₂O₅, SrTa₂O₆, LaLuO₃ and a bismuth borate.", "electronic_dielectric_constant": 4.63, "static_dielectric_constant": 23.0, "mean_born_charges_e": {"Nb": 6.52, "O": -2.55, "Ta": 6.35, "Ti": 5.08}}, "run_times": ["r²SCAN+rVV10 relaxation, perturbation theory with a field and Allen–Feldman sums in our DFT code, 6 runs (97 to 104 atoms): 506 to 757 s each on 16 vCPUs (AMD EPYC)."]}